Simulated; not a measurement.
{"formula": "ZrCo4Zn", "space_group": "F-43m", "property": "Bader charges", "method": {"name": "r²SCAN, with Bader's analysis of the density", "program": "our DFT code", "known_error": "In our tests on over 100 crystals, our DFT code's and VASP's mean charges of an element differed by 0.01 e in the median, and by about 0.3 e at most, in perchlorates, where our DFT code's match a calculation with all the electrons."}, "notes": ["A Bader charge is not an oxidation state: in a salt it's usually smaller, and in an alloy it also counts how the atoms share the space.", "Our own script averages the atoms' charges, and gives any maximum of the density on a bond between two like atoms of a non-metal or metalloid to those atoms.", "Electrons between the atoms, as in an electride, count as an atom's unless the density has a maximum there.", "The remaining notes are on the crystal's structure and ground state.", "r²SCAN puts the magnetic metals Cr, Fe and Co too low in energy beside many of their compounds, so one that has been made can seem unstable, most of all where that element is among its competing phases.", "r²SCAN can give a metal moments that are too large, or that the real one lacks, and can choose the wrong order."], "structure": {"cell": {"a": 6.778}, "sites": [["Zr", "4a", 0, 0, 0], ["Co", "16e", 0.6252, 0.6252, 0.6252], ["Zn", "4c", 0.25, 0.25, 0.25]], "relaxed_in": "r²SCAN", "starting_structure": "a calculated one, made by putting other elements into a structure from the Materials Project or the Crystallography Open Database and relaxing it with the learned potential PET-OMat"}, "values": {"mean_charges_e": {"Zr": 1.55, "Co": -0.41, "Zn": 0.07}, "mean_basin_volumes_Å3": {"Zr": 13.1, "Co": 12.9, "Zn": 13.3}}, "ground_state": {"method": "r²SCAN", "program": "our DFT code", "energy_above_hull_meV_per_atom": 14, "magnetic_order": "ferromagnetic"}, "run_times": {"this_property": ["Our DFT code, r²SCAN single point with Bader charges (6 atoms, 11×11×11 k-mesh, spin-polarised): 57 s on 4 vCPUs (AMD EPYC)."]}}